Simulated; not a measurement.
{"formula": "Y6Rh5Pt", "space_group": "Cmmm", "property": "relaxed structure and formation energy", "method": {"name": "r²SCAN", "program": "dft", "known_error": "On alloys and other crystals with few anions or none in our tests, it missed measured formation enthalpies by 0.05 eV per atom and volumes by 1.5% on average. Its competing phases and elements may have used any of our builds. Put on one zero, their energies agreed within 0.13 meV per atom in nine of ten, but about one magnetic run in fifty ended in another state."}, "notes": ["A learned potential took the relaxation's first steps, and DFT finished it. No distortion of lower symmetry was looked for, except any that an order of spins or orbitals brings, so the crystal may be unstable against one.", "The values with spin–orbit coupling rest on a further run, with no atom moved. All the others leave it out.", "The hull is built from a list of measured and predicted phases of these elements, in the same method. Most of those were relaxed by a learned potential and then loosely by DFT, which in a few left the potential's cell as it was.", "In our tests the cohesive energies of 22 transition metals missed by 0.4 eV per atom on average, and a compound carries its elements' errors in proportion.", "The states at the Fermi level are averaged over about 0.1 eV.", "A label such as Y1 counts that element's sites, in the structure's order.", "The formation energy is relative to hcp Y (ferromagnetic in r²SCAN, unlike the real metal; the moments lower that metal by about 40 meV per Y atom), fcc Rh and fcc Pt.", "Our list of phases has no other structure of this formula, so none was compared."], "structure": {"cell": {"a": 4.857, "b": 14.57, "c": 6.827}, "sites": [["Y", "4k", 0, 0, 0.2487], ["Y", "8n", 0, 0.3326, 0.2497], ["Rh", "2b", 0.5, 0, 0], ["Rh", "4i", 0, 0.1662, 0], ["Rh", "4j", 0, 0.1683, 0.5], ["Pt", "2c", 0.5, 0, 0.5]], "relaxed_in": "r²SCAN", "before_relaxation": {"source": "a calculated one from the Alexandria database", "space_group": "Cmmm", "cell": {"a": 4.842, "b": 14.537, "c": 6.993}, "sites": [["Y", "4k", 0, 0, 0.2484], ["Y", "8n", 0, 0.3325, 0.2494], ["Rh", "2b", 0.5, 0, 0], ["Rh", "4i", 0, 0.166, 0], ["Rh", "4j", 0, 0.1682, 0.5], ["Pt", "2c", 0.5, 0, 0.5]]}}, "values": {"formation_energy_eV_per_atom": -0.939, "energy_above_hull_meV_per_atom": 14, "cohesive_energy_eV_per_atom": 5.74, "band_gap_eV": 0.0, "states_at_fermi_level_per_eV_per_atom": 0.48, "unenhanced_sommerfeld_coefficient_mJ_per_K2_per_mol_of_atoms": 1.12, "density_g_per_cm3": 8.55, "volume_Å3_per_atom": 20.13, "magnetic_order": "none", "formation_energy_with_spin_orbit_eV_per_atom": -0.932, "band_gap_with_spin_orbit_eV": 0.0, "states_at_fermi_level_with_spin_orbit_per_eV_per_atom": 0.47, "dimensions_of_bonding": 3, "is_polar": false, "nearest_neighbours_Å": {"Y–Rh": 2.94, "Y–Pt": 2.97}, "neighbours": {"Y1": "6 Rh (4 at 2.96 and 2 at 2.99 Å), 2 Pt at 2.97 Å and 6 Y (1 at 3.40, 1 at 3.43 and 4 at 3.44 Å)", "Y2": "7 Rh at 2.94 to 2.98 Å, 1 Pt at 2.98 Å and 6 Y (1 at 3.41, 3 at 3.42 and 2 at 3.44 Å)", "Rh1": "8 Y (4 at 2.96 and 4 at 2.98 Å), 2 Pt at 3.41 Å and 4 Rh at 3.43 Å", "Rh2": "8 Y (4 at 2.96 and 4 at 2.97 Å) and 6 Rh (2 at 3.41, 2 at 3.43 and 2 at 3.44 Å)", "Rh3": "8 Y (2 at 2.94, 4 at 2.97 and 2 at 2.99 Å), 4 Rh (2 at 3.40 and 2 at 3.41 Å) and 2 Pt at 3.45 Å", "Pt": "8 Y (4 at 2.97 and 4 at 2.98 Å) and 6 Rh (2 at 3.41 and 4 at 3.45 Å)"}, "lowest_mixture_of_other_formulas": [{"formula": "YRh", "space_group": "Pm-3m", "share_of_atoms": 0.833, "formation_energy_eV_per_atom": -0.874, "structure_is_from": "the Materials Project"}, {"formula": "YPt", "space_group": "Pnma", "share_of_atoms": 0.167, "formation_energy_eV_per_atom": -1.351, "structure_is_from": "the Materials Project"}], "energy_above_that_mixture_meV_per_atom": 14}, "notes_on_the_results": {"notes": ["The relaxed crystal is itself among the listed phases, one from Alexandria.", "No lower state came from starting with parallel or opposed spins."]}, "run_times": {"relaxation_and_ground_state": ["The learned potential PET-MAD, first guess at the structure, which DFT may not use (12 atoms): 14 s on 4 vCPUs (AMD EPYC).", "r²SCAN single point, 9 runs (12 atoms): from 13 s (144 k-points, light settings) to 78 s (144 k-points, spin-polarised, light settings) on 4 vCPUs (AMD EPYC), summing to 5.7 min.", "r²SCAN single point, 2 runs: 11 s (12 atoms, 420 k-points) and 16 s (24 atoms, 72 k-points, spin-polarised, light settings) on 16 vCPUs (AMD EPYC).", "r²SCAN relaxation, 2 runs (12 atoms, 4 steps): 10 s (160 k-points) and 19 s (420 k-points) on 16 vCPUs (AMD EPYC).", "r²SCAN single point with band energies (12 atoms, 192 k-points, bands at 190 k-points): 16 s on 16 vCPUs (AMD EPYC).", "r²SCAN single point with density of states (12 atoms, 72 k-points, 576-point k-mesh for the density of states): 13 s on 16 vCPUs (AMD EPYC).", "r²SCAN+SOC single point with density of states (12 atoms, 72 k-points, 576-point k-mesh for the density of states): 40 s on 16 vCPUs (AMD EPYC).", "Together these used 57 vCPU-minutes."]}}